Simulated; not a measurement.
{"formula": "Pd2IrO6", "space_group": "Pnnm", "property": "plasma frequency and Fermi velocity", "method": {"name": "r²SCAN", "program": "The DFT code and BoltzTraP2 26.3.1", "known_error": "In our tests on 28 metals, its plasma frequencies missed the measured ones by 13% in the median and were mostly too high, most of all in the magnets Fe and FeSn, at 1.7 and 2.6 times the measured."}, "notes": ["BoltzTraP2 interpolated the bands from 1265 irreducible k-points. The sums over the Fermi surface are at 300 K, without spin–orbit coupling. The plasma frequency is Drude's, unscreened. All electrons are taken to have one mean free path λ, which isn't calculated. Correlations that make electrons heavier are left out.", "These are the figures of the magnetic order that is given, and can change much with that order.", "The remaining notes are on the crystal's structure and ground state.", "Without a U, r²SCAN can turn an insulating oxide or halide with moments into a metal.", "The magnetic orders were compared without spin–orbit coupling, which is strong on Ir, and can change which is lowest.", "r²SCAN can give a metal moments that are too large, or that the real one lacks, and can choose the wrong order."], "caution": "Some of these results are doubtful; see the notes after them.", "values": {"plasma_frequency_eV": 1.36, "rms_fermi_velocity_1e5_m_per_s": 2.06, "resistivity_times_mean_free_path_1e-16_ohm_m2": 59.8, "lowest_plasma_frequency_eV": 1.17, "highest_plasma_frequency_eV": 1.6, "resistivity_times_mean_free_path_along_best_axis_1e-16_ohm_m2": 45.6, "resistivity_times_mean_free_path_along_worst_axis_1e-16_ohm_m2": 74.3, "spin_polarisation_of_current_percent": -97}, "structure": {"cell": {"a": 4.442, "b": 4.605, "c": 9.341}, "sites": [["Pd", "4e", 0, 0, 0.3335], ["Ir", "2a", 0, 0, 0], ["O", "4g", 0.2623, 0.3347, 0], ["O", "8h", 0.2307, 0.8483, 0.1649]], "relaxed_in": "r²SCAN", "starting_structure": "a calculated one from the Alexandria database"}, "ground_state": {"method": "r²SCAN", "program": "dft", "energy_above_hull_meV_per_atom": 0, "magnetic_order": "ferromagnetic", "kind_of_order_is_decided_in_this_method": false}, "notes_on_the_results": {"notes": ["The plasma frequency is 1.60 eV along a, 1.28 along b and 1.17 along c, with a root mean square of 1.36.", "The resistivity times λ is 45.6 × 10⁻¹⁶ Ω m² along a, 67.8 along b and 74.3 along c, with a harmonic mean of 59.8.", "The mean plasma frequency is 0.17 eV for the majority spin and 1.35 eV for the minority spin, which add in squares. In these sums the two spins have 0.01 and 0.16 states per eV and atom, with root-mean-square velocities of 0.94 and 2.13 × 10⁵ m/s. With one relaxation time, the current's spin polarisation is 97%, in favour of the minority spin.", "In this method it has few carriers, whose number rests on a slight overlap of the bands, so these figures are only rough.", "The remaining notes are on the crystal's structure and ground state.", "The crystal's relaxation began in space group P4_2/mnm with 18 atoms in the primitive cell, and didn't keep that symmetry.", "The magnetic order is undecided, since the lowest states are too close to rank with confidence."]}, "run_times": {"this_property": ["r²SCAN single point with band energies, 9 runs (18 atoms, 448 k-points, spin-polarised): from 47 s (bands at 82 k-points) to 97 s (bands at 320 k-points) on 16 vCPUs (AMD EPYC), summing to 11 min.", "BoltzTraP2, band interpolation and Boltzmann transport, 4 runs (18 atoms, 14 bands): from 5 s (82 irreducible k-points) to 17 s (1,265 irreducible k-points) on 4 vCPUs (AMD EPYC), summing to 34 s.", "Together these used 3.0 vCPU-hours."]}}